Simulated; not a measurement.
{"property": "capture of carriers at a defect's level", "host": "crystalline InGaZnO₄, with Ga and Zn ordered in rows", "formula": "InGaZnO4", "space_group": "P2/m", "defect": "a vacancy of Zn next to a vacancy of Zn", "symbol": "v_Zn–v_Zn", "level": "(0/-1)", "series": ["Capture at the levels of v_Zn–v_Zn in crystalline InGaZnO₄, with Ga and Zn ordered in rows", "Capture at the (0/-1) level of v_Zn in crystalline InGaZnO₄, with Ga and Zn ordered in rows, alone and with a neighbouring defect"], "method": "Every value is calculated by DFT, and not measured, in our plane-wave PAW DFT code. Each is under its method's name: the screened hybrid HSE06; DD-r²SCAN, which is r²SCAN with a share of 1/ε∞ = 0.247 of unscreened exact exchange; the middle-range hybrid HISS; or plain r²SCAN, whose gap is too narrow. The cell has 168 sites, on r²SCAN's lattice, with one mean-value k-point and smooth cutoffs centred on 510 eV (HSE06 and HISS) and 540 eV (DD-r²SCAN and r²SCAN). Each charge's start came from a search of many sites, shapes and spins in r²SCAN and HSE06, on an earlier build. HSE06 relaxed those starts. To find two states that a downhill path joins, one charge's structure is then given the other charge and relaxed. Each method relaxed both states at those spins, and followed each along the line through the minima, with closed shells kept unpolarised. Lower electronic states were searched for at both minima's structures, and not at the other points. The points take a looser SCF tolerance than the default, which moved a test's energy by under 0.2 meV. Where the carrier leaves its orbital on the defect, the difference of the two curves is extended as a straight line. Levels have Kumagai and Oba's correction (Phys. Rev. B 89, 195205), and count from that method's own band edges. The ions beyond the cell are added, as a second vibration that a point charge displaces, to the relaxation energies, Huang–Rhys factors, light, barriers and cross-sections. Cross-sections follow Alkauskas, Yan and Van de Walle (Phys. Rev. B 90, 075202), on each method's anharmonic curves. All take HSE06's electron–phonon coupling with the bands within 26 meV of the edge, uncorrected for the cell's charge, and a point charge's Sommerfeld factor at HSE06's harmonic mean mass. That analysis is by our own code. There is no spin–orbit coupling, dispersion term, vibrational entropy or narrowing of the gap by vibrations.", "lab_check": {"result": "This kind missed most of the marks that were set before it was compared with measurements. Only its levels passed. The figures are HSE06's, mostly for Si, Ge and GaN, and no gate oxide or silicon nitride was checked.", "levels": "Passed in HSE06 and DD-r²SCAN, and missed in the other two. 55 of 57 were found, and missed by 0.13 eV on average (10% of the gap), and by up to 0.67. DD-r²SCAN's missed by 0.13, HISS's by 0.18 and r²SCAN's by 0.28. Differences within a host missed by 0.14 eV, which is 90% of their mean size, though those over 0.2 eV had the right sign in 93% of pairs. The only three in oxides (Ga₂O₃ and ZnO) were all about 0.4 eV too shallow (34 to 71% of their depth). HSE06's gaps of GaN and AlN are 8% too narrow, and the other hybrids' 5 to 16% too wide. Oxides' gaps may be further off.", "relaxation_energies": "Missed. 20 were too large by 0.17 eV on average (53% of the measured mean), as an offset and not a factor, and the other hybrids' were larger still. In GaN about 0.07 eV of that comes from how the measured ones are defined. Changes within a host were good to 28%, and those over 0.1 eV had the right sign in 96% of pairs. Ten phonon energies were 37% too low, largely as they leave out the ions beyond the cell.", "light": "Missed. All 16 energies were too low, by 0.45 eV on average (17%; DD-r²SCAN's missed by 12% and HISS's by 11%) and by up to 1.3 in ZnO, though changes over 0.2 eV within a host all had the right sign. Ten widths in GaN were within 11% on average, but their order was unreliable.", "cross_sections": "Missed badly. 30 of 44 got a value. The 16 that release under three times their relaxation energy were off by a median factor of 10, and by up to 10⁵. The other 14 were off by a median factor of about 6,000, and by up to 10¹⁰ or more, nearly all too low, as were all 7 at attractive centres.", "barriers": "Missed. The cross-sections' own had a value for only 11, which missed by 0.02 eV on average, or as much as their size. Of the 16 classical barriers on the curves, 8 were under 0.1 eV, and the rest were 0.12 to 2.3 eV. So a high barrier or a small cross-section here doesn't show that the real capture is slow."}, "known_error": "A random sample, of 69 levels of 25 defects, was repeated in HSE06 in a cell about twice as large, at one k-point. In gaps over 2 eV the levels moved by 0.3% of the gap on average, the relaxation energies by 1.5% of their mean and the barriers by 5% of theirs. In narrower gaps those were 1.3%, 7% and 27%, the last mostly in a few cases. Cross-sections typically moved under twofold, but at worst by over 10⁵ (in Ge). By the later, fuller set of those repeats, about one in nine distances between the minima, and one in seven Huang–Rhys factors, moved by 10% or more. Searching 26 crossings in all coordinates changed their barriers by about 20% of their mean, and lowered 5 by over 0.1 eV. In a small cell, VASP's HSE06 repeated 172 sums of the two relaxation energies to 0.3% of their mean in the wider gaps, and to 0.5% in the narrower. In one more it ended in another electronic state, and was 55% higher. A barrier that rests on an extended curve is rough. Searching 61 defects again, with three times the random moves, found a lower state at 7 of their 183 stable charges (4%).", "definitions": "Q is the mass-weighted distance along the straight line from the higher charge's minimum (x = 0) to the lower's (x = 1). A charge's relaxation energy is its energy at the other's structure above its own minimum. Its phonon energy is from the cell's curvature along Q about that minimum, and its Huang–Rhys factor counts the phonons in its relaxation. A barrier on the curves is the least classical energy at which the two states meet, with the carrier at its band's edge. Tunnelling or a crossing off the line can make a real activation energy far lower, and a repulsive centre's field adds to it. Marcus's is (released − λ)²/4λ, for the mean relaxation energy λ, where the two are within twofold. A capture is inverted if it releases more than the final charge's relaxation energy. Light's energies are vertical ones, between the level and that band's edge. They're given where they lie in the gap and both charges keep the carrier on the defect, and don't show that it glows. A width is at half height, for a Gaussian. It takes one vibration along the line for all those in the cell, and so is narrower than they would give wherever soft and stiff ones both take part. A cross-section is for direct capture by many phonons alone, into one final structure, and is the coefficient over √(3kT/m), with the density-of-states mass. It leaves out capture through excited or hydrogen-like states, other vibrations, Auger capture and light, so a real one can be far larger. The carrier is taken to be in its band, though many oxides trap holes by themselves. A host's atom between the sites, with an empty site beside it, has sometimes just swung aside by about 1 Å, with its bonds whole. A small v is a vacancy.", "notes_with_values_in_HSE06_unless_they_name_another_method": ["Some of these results are doubtful; see the notes after them."], "band_gap_eV": {"HSE06": 3.02, "DD-r²SCAN": 4.08, "HISS": 4.04, "r²SCAN": 1.79}, "level_above_valence_band_eV": {"HSE06": 1.59, "DD-r²SCAN": 2.21, "HISS": 2.1, "r²SCAN": 0.65}, "distance_between_the_minima_u½Å": {"HSE06": 6.95, "DD-r²SCAN": 7.55, "HISS": 7.64, "r²SCAN": 6.26}, "longest_move_of_an_atom_Å": {"HSE06": 0.61, "DD-r²SCAN": 0.73, "HISS": 0.75, "r²SCAN": 0.49}, "part_of_each_relaxation_energy_from_ions_beyond_the_cell_eV": 0.26, "states": [{"charge": 0, "net_spin_μB": 2, "structure_in_HSE06": "One O lies between the sites, with 1 O at 1.19 Å. A 5-fold site of Zn is empty, 2.22 Å from the O. A 5-fold site of Zn is empty, 1.22 Å from the O. A 4-fold site of O is empty, 1.04 Å from the O. Of the host's other atoms, these have drawn together: In–O from 3.38 to 2.44 Å. Of the host's other atoms, these have drawn apart: In–O from 2.17 to 3.05 Å and O–In from 2.15 to 2.98 Å.", "relaxation_is_a_rough_one_from_an_extended_curve_in": "r²SCAN", "relaxation_energy_eV": {"HSE06": 1.36, "DD-r²SCAN": 1.64, "HISS": 1.85, "r²SCAN": 0.75}, "phonon_energy_meV": {"HSE06": 16, "DD-r²SCAN": 16, "HISS": 16, "r²SCAN": 15}, "Huang_Rhys_factor": {"HSE06": 74.0, "DD-r²SCAN": 88.0, "HISS": 100.0, "r²SCAN": 37.0}}, {"charge": -1, "net_spin_μB": 1, "structure_in_HSE06": "One O lies between the sites, with 1 O at 1.29 Å and 1 In at 2.27 Å. A 5-fold site of Zn is empty, 2.82 Å from the O. A 5-fold site of Zn is empty, 1.38 Å from the O. A 4-fold site of O is empty, 1.23 Å from the O.", "relaxation_is_a_rough_one_from_an_extended_curve_in": "r²SCAN", "relaxation_energy_eV": {"HSE06": 2.08, "DD-r²SCAN": 2.09, "HISS": 2.22, "r²SCAN": 1.82}, "phonon_energy_meV": {"HSE06": 29, "DD-r²SCAN": 29, "HISS": 30, "r²SCAN": 27}, "Huang_Rhys_factor": {"HSE06": 66.0, "DD-r²SCAN": 67.0, "HISS": 70.0, "r²SCAN": 61.0}}], "electron_capture": {"reaction": "v_Zn–v_Zn(0) + e⁻ → v_Zn–v_Zn(-1)", "centre": "neutral", "energy_released_eV": {"HSE06": 1.43, "DD-r²SCAN": 1.87, "HISS": 1.94, "r²SCAN": 1.14}, "barrier_on_the_curves_eV": {"HSE06": 0.08, "DD-r²SCAN": 0.01, "HISS": 0.02, "r²SCAN": 0.07}, "Marcus's_barrier_eV": {"HSE06": 0.01, "DD-r²SCAN": 0.0, "HISS": 0.0}, "absorbed_light_that_frees_the_carrier_eV": {"HSE06": 2.8, "DD-r²SCAN": 3.51, "HISS": 3.79}, "doubts_on_the_cross_section": "In HISS the curves cross close to the minimum at which the coupling was taken, where a coupling that is linear in the move vanishes, so the cross-section may be off tenfold or more, mostly by being too small.", "direct_multiphonon_cross_section_at_300_K_cm²": {"HSE06": 5.3e-16, "HISS": 1.2e-15, "r²SCAN": 7.8e-16}, "its_range_among_the_hybrids_in_decades": 0.4, "in_HSE06": {"coupling_eV_per_u½Å": 0.056, "coupling_taken_at": "v_Zn–v_Zn(0)", "Sommerfeld_factor_at_300_K": 1.0, "coefficient_at_300_K_cm³_per_s": 1.2e-08, "cross_section_cm²": {"150 K": 1.2e-16, "450 K": 8.7e-16}, "its_activation_energy_near_300_K_eV": 0.04}}, "hole_capture": {"reaction": "v_Zn–v_Zn(-1) + h⁺ → v_Zn–v_Zn(0)", "centre": "attractive", "energy_released_eV": {"HSE06": 1.59, "DD-r²SCAN": 2.21, "HISS": 2.1, "r²SCAN": 0.65}, "barrier_rests_on_an_extended_curve_in": "HSE06, DD-r²SCAN, HISS and r²SCAN", "barrier_on_the_curves_eV": {"HSE06": 0.0, "DD-r²SCAN": 0.06, "HISS": 0.01, "r²SCAN": 0.01}, "Marcus's_barrier_eV": {"HSE06": 0.0, "DD-r²SCAN": 0.02, "HISS": 0.0}, "emitted_light_eV": {"HSE06": 0.22, "DD-r²SCAN": 0.58, "HISS": 0.25}, "doubts_on_the_cross_section": "A value over 2.1e-14 cm² passes what s-wave scattering allows at 300 K, so it only shows that the capture is very fast.", "direct_multiphonon_cross_section_at_300_K_cm²": {"HSE06": 1.5e-13, "DD-r²SCAN": 3e-14, "HISS": 1.4e-13, "r²SCAN": 1.5e-13}, "its_range_among_the_hybrids_in_decades": 0.7, "in_HSE06": {"coupling_eV_per_u½Å": 0.0068, "coupling_taken_at": "v_Zn–v_Zn(0)", "Sommerfeld_factor_at_300_K": 18.0, "coefficient_at_300_K_cm³_per_s": 1.2e-06, "cross_section_cm²": {"150 K": 3.2e-13, "450 K": 8.9e-14}, "its_activation_energy_near_300_K_eV": -0.03}}, "agreement_between_methods": {"the_level_lies": {"in the gap's upper half": "HSE06, DD-r²SCAN and HISS", "in the gap's lower half": "r²SCAN"}, "the_lower_barrier_on_the_curves_is": {"the hole's": "HSE06 and r²SCAN", "the electron's": "DD-r²SCAN", "neither, within 0.05 eV or both too high": "HISS"}, "the_electron's_capture_is": {"not inverted": "HSE06, DD-r²SCAN, HISS and r²SCAN"}, "the_hole's_capture_is": {"inverted": "HSE06, DD-r²SCAN and HISS", "not inverted": "r²SCAN"}, "range_of_λ_among_the_hybrids_as_percent_of_its_mean": 17}, "atoms_in_HSE06": {"orbital_that_takes_the_carrier": "By Löwdin's projections at x = 0.5 and one k-point, which can make like atoms differ, it has 42% on O2 (mostly p) and 39% on O1 (mostly p), and 1% on the half of the atoms that is furthest from the defect.", "bonds_and_near_distances_that_change_most_Å_from_0_to_-1": ["In1–O14 2.443 → 3.285", "Ga1–O1 2.803 → 2.002", "O14–Ga3 2.846 → 2.265", "O5–O1 2.804 → 3.327", "In1–O2 2.778 → 2.268", "O6–O1 3.362 → 3.744", "O7–O1 2.843 → 3.120", "In1–O11 2.511 → 2.243", "O2–O1 1.186 → 1.292"], "shortest_distances_between_a_vacancy's_neighbours_Å": ["O–O 1.19 → 1.29 (3.07 in the perfect crystal)", "O–O 2.79 → 2.81 (2.72 in the perfect crystal)", "O–O 2.81 → 2.85 (2.72 in the perfect crystal)", "O–O 2.74 → 3.00 (2.97 in the perfect crystal)", "O–O 2.86 → 2.89 (2.72 in the perfect crystal)", "O–O 2.84 → 3.00 (3.07 in the perfect crystal)"], "columns": "atom | place at x = 0, in Å from the defect's middle | move to x = 1, in Å | moments at x = 0 and 1, in μB | Bader charges likewise", "nearest_atoms": ["O1 | -0.17 0.36 -0.29 | 0.53 0.22 0.23 | 0.99 0.45 | 0.04 -0.38", "O2 | -0.74 0.84 -1.21 | 0.39 -0.13 0.07 | 0.90 0.49 | -0.10 -0.36", "O3 | -0.98 3.16 0.40 | -0.02 0.03 0.02 | 0.00 0.00 | -1.32 -1.32", "O4 | 2.40 -2.71 0.45 | 0.01 -0.01 0.00 | 0.00 0.00 | -1.32 -1.31", "Ga1 | 2.47 1.27 0.01 | -0.20 -0.07 -0.04 | 0.01 0.01 | 1.95 1.98", "O5 | -2.90 0.06 0.28 | -0.01 0.01 0.01 | 0.01 0.00 | -1.32 -1.32", "O6 | -1.27 -2.77 0.25 | -0.01 0.00 0.01 | 0.00 0.00 | -1.32 -1.32", "O7 | 0.57 -1.63 -2.19 | 0.04 -0.14 0.09 | 0.01 0.01 | -1.24 -1.25", "O8 | 2.07 1.06 1.93 | 0.01 0.02 0.09 | 0.00 0.00 | -1.33 -1.33", "Ga2 | 0.59 0.17 2.68 | -0.03 0.02 -0.01 | 0.00 0.00 | 1.96 1.97", "O9 | 0.67 -1.61 2.35 | 0.01 0.01 0.02 | 0.00 0.00 | -1.32 -1.32", "O10 | -0.92 1.15 2.36 | -0.04 0.03 0.08 | 0.01 0.00 | -1.32 -1.32", "O11 | 2.23 1.12 -1.83 | 0.10 0.04 -0.10 | 0.00 0.00 | -1.32 -1.33", "In1 | 0.67 0.02 -3.46 | 0.04 0.07 0.42 | 0.01 0.01 | 1.94 1.96", "O12 | -2.79 -1.77 2.28 | 0.01 0.02 0.04 | 0.00 0.00 | -1.35 -1.35", "O13 | -2.67 0.22 4.49 | -0.02 0.01 0.02 | 0.00 0.00 | -1.30 -1.30", "O14 | 0.53 0.11 -5.90 | -0.01 0.04 -0.42 | 0.00 0.00 | -1.35 -1.34", "Ga3 | 0.55 0.17 -8.74 | -0.02 0.00 0.15 | 0.00 0.00 | 1.96 1.98"]}, "curves_in_HSE06": {"columns": "x | Q in u½Å | the cell's energy in eV above its own minimum, of v_Zn–v_Zn(0) | of v_Zn–v_Zn(-1). Brackets mark a point that the curve leaves out, as one charge's electrons are changing their state there or before it, and a dash one that wasn't obtained.", "points": ["-0.83 | -5.78 | 2.702 | –", "-0.70 | -4.84 | 1.494 | –", "-0.54 | -3.77 | 0.704 | (2.879)", "-0.34 | -2.36 | 0.210 | (2.336)", "0.00 | 0.00 | 0.000 | 1.822", "0.17 | 1.16 | 0.035 | 1.487", "0.33 | 2.32 | 0.135 | 1.109", "0.50 | 3.48 | 0.303 | 0.727", "0.67 | 4.64 | 0.546 | 0.377", "0.83 | 5.79 | 0.840 | 0.111", "1.00 | 6.95 | (1.102) | 0.000", "1.20 | 8.32 | (1.436) | 0.222", "1.31 | 9.12 | (1.868) | 0.642", "1.44 | 9.98 | – | 1.452", "1.55 | 10.78 | – | 2.662"]}, "host_crystal": {"primitive_cell_Å": ["6.6346 0.0248 0.0275", "-1.6479 2.8543 0.0000", "1.6985 0.9806 8.6074"], "supercell_matrix": [[-2, -3, 1], [0, 3, -1], [-1, -3, -1]], "nearest_image_Å": 13.2, "means_over_directions_in_r²SCAN": {"optical_permittivity": 4.05, "static_permittivity": 11.9, "mean_longitudinal_optical_phonon_meV": 70}, "masses_of_one_band_and_valley_in_HSE06": {"electron": {"density_of_states": 0.25, "harmonic_mean": 0.25}, "hole": {"density_of_states": 2.1, "harmonic_mean": 1.7}}}, "notes_on_the_results": {"notes_with_values_in_HSE06_unless_they_name_another_method": ["The search for starts, in HSE06 or r²SCAN, met a state a little under its own lowest v_Zn–v_Zn(0), at this charge or another, in which the host had rearranged further or another defect had formed. That state wasn't taken as a start.", "In HSE06, DD-r²SCAN and HISS the carrier changes its orbital on the defect between the minima. The curves keep to one orbital, so barriers beyond that change are less sure.", "In HSE06, DD-r²SCAN and HISS an atom moves by over 0.6 Å, so one straight vibration describes the change only roughly."]}, "run_times": ["HSE06 relaxation and search for lower electronic states in our DFT code, 3 runs (166 atoms): 31 to 46 s each on one H100.", "HSE06 in our DFT code: both charges' relaxations, the points of both curves, and the searches for lower electronic states (166 atoms): 332 s on one H100.", "HSE06 relaxation of the perfect supercell, and band edges in the primitive cell, in our DFT code (168 atoms): 20 s on one H200.", "HSE06 electron–phonon couplings with the band edges in our DFT code (166 atoms): 211 s on one H100.", "DD-r²SCAN in our DFT code: both charges' relaxations, the points of both curves, and the searches for lower electronic states (166 atoms): 423 s on one H100.", "DD-r²SCAN relaxation of the perfect supercell, and band edges in the primitive cell, in our DFT code (168 atoms): 27 s on one H200.", "HISS in our DFT code: both charges' relaxations, the points of both curves, and the searches for lower electronic states (166 atoms): 420 s on one H100.", "HISS relaxation of the perfect supercell, and band edges in the primitive cell, in our DFT code (168 atoms): 41 s on one H200.", "r²SCAN in our DFT code: both charges' relaxations, the points of both curves, and the searches for lower electronic states (166 atoms): 1,809 s on 32 vCPUs (AMD EPYC 9755).", "r²SCAN relaxation of the perfect supercell, and band edges in the primitive cell, in our DFT code (168 atoms): 18 s on 32 vCPUs (AMD EPYC)."]}